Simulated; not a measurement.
{"subject": "InGaZnO₄ with Y on 11.1% of the Zn sites (1.4×10²¹ cm⁻³)", "series": ["Dopants on 11.1% of the Zn sites of InGaZnO₄ (1.4×10²¹ cm⁻³)", "Y on Zn in InGaZnO₄"], "host": {"name": "InGaZnO₄", "space_group": "R3m", "conventional_vectors_ang": {"a": [-1.655, 2.867, 0.0], "b": [3.311, 0.0, 0.0], "c": [0.0, 0.0, -25.765]}, "about": "Its lattice was relaxed beforehand in our DFT code, with r²SCAN. It's a crystal with its Ga and Zn in separate layers. Real IGZO has those mixed, and in transistors is mostly amorphous.", "conduction_edge_at": "Γ", "valence_edge_at": "0.33 of the way from Γ to Z"}, "cell": {"about": "One neutral dopant in a periodic cell with the undoped lattice, so the dopants form an ordered array, all of them substitutional, with no pairs, clusters or compensating defects. It doesn't show whether so much can be dissolved, or how much of it would be active in a real sample. In particular, one neutral dopant can't form a negative DX centre by taking another's electron.", "formula": "Zn8In9Ga9O36Y", "nearest_dopants_apart_ang": 9.9, "vectors_ang": [[-4.966, 8.601, 0.0], [9.932, 0.0, 0.0], [4.966, -0.956, -8.588]]}, "structure": {"method": "r²SCAN in VASP 6.6.1 (our patched build), on a k-mesh of 3×3×3, through Γ, with our own optimiser. PBEsol first relaxed 6 starts with no symmetry in a cell of 63 atoms: the dopant on its site, with its neighbours moved out or in, with a bond broken in either of two ways, and shaken. r²SCAN then relaxed the lowest few there, each with the symmetry that it nearly had, and the best once more with no symmetry and a bond stretched. A form with less symmetry is taken only if it's lower by about 0.03 eV. In r²SCAN, a dopant whose valence differs from the replaced atom's began with a moment, and unless one is given lost it, or was lower without it. A hybrid's own relaxation, which wasn't run, might trap a carrier that this leaves free.", "site": "Zn site, beside 4 O", "point_group": "m", "dopant's_move_ang": 0.0, "bonds_ang": ["O 2.117", "O 2.133", "O 2.138", "O 2.138"], "the_replaced_atom's_bonds_ang": ["O 1.969", "O 1.993", "O 1.993", "O 1.993"], "atoms_near_the_dopant_ang": ["Y 0.000 0.000 0.000", "O 0.000 -0.002 -2.118", "O 0.000 2.052 0.584", "O -1.783 -1.026 0.585", "O 1.783 -1.026 0.585", "O 0.000 0.001 2.396", "Ga -1.685 -0.983 2.574", "Ga 1.685 -0.983 2.574", "Ga 0.000 1.952 2.590", "Zn 3.373 0.009 -0.020", "Zn -3.373 0.009 -0.020", "Zn -1.692 2.921 -0.015", "Zn 1.692 2.921 -0.015", "Zn 1.685 -2.928 -0.023", "Zn -1.685 -2.928 -0.023", "In 0.000 1.938 -3.116", "In -1.674 -0.966 -3.132", "In 1.674 -0.966 -3.132", "O 3.280 -0.002 -1.973", "O -3.280 -0.002 -1.973", "O -1.640 2.850 -1.971", "O 1.640 2.850 -1.971", "O 1.655 -2.839 -1.980", "O -1.655 -2.839 -1.980", "O 0.000 -3.809 0.551", "O 3.302 1.903 0.561", "O -3.302 1.903 0.561", "O 1.657 2.873 2.527", "O -1.657 2.873 2.527", "O -1.657 -2.880 2.524", "O 1.657 -2.880 2.524", "O 3.315 0.002 2.558", "O -3.315 0.002 2.558"], "notes": ["This cell's shape keeps only a mirror of the crystal's symmetry."]}, "lattice_strain": {"method": "r²SCAN in VASP 6.6.1 (our patched build): the doped cell's stress, less the undoped cell's and corrected for the plane waves' cutoff and the forces left on its atoms, over the host's stiffness. This is the strain that would free the cell, to first order, averaged over the dopant's orientations. It includes the free carriers' own effect. The bands below are at the undoped lattice, and the gap's further change is the undoped host's under this strain, in r²SCAN.", "known_error": "Against measured lattices, for 17 dopants in Si, Ge, diamond, GaAs, GaSb and two oxides, the median error in the strain over the dopants' density was 0.25 Å³, or 9%, with every sign right, which passed our check. In those oxides, Nb's in SrTiO₃ was 1% too large, and Sn's in In₂O₃ 37% too small. It has no layered host.", "mean_linear_strain_percent": 0.646, "by_axis_percent": {"across c": 0.435, "along c": 1.067}, "linear_strain_over_the_dopants'_density_ang3": 4.74, "gap's_further_change_eV": -0.085}, "bands": {"method": "Each method is a self-consistent run in VASP 6.6.1 (our patched build) on the structure above, with a Gaussian smearing of 0.08 eV and no spin–orbit coupling. Our own script unfolds its orbitals by projecting them on the host's Bloch states. A doped cell's band edge is where most of the weight of the host's edge state has gone, so the dopant's own states may lie in the gap beyond it. Where the dopant splits degenerate states, an edge or valley is the mean of those that fold onto one k-point of the cell. Changes are from the same cell with no dopant, and an edge's own shift is against the mean potential at the cores of the host's atoms beyond the dopant's neighbours. A share on an atom is that of the weight within all the atoms' spheres. Carriers count as free where over half of their orbital (or 35%, if that gives a whole number of them) lies on the host's few states nearest the edge, or nearly all on its nearest dozen, and the edge itself holds some. Two filled orbitals that share one such state evenly count as one. The plane waves reach 430 eV, with the PAW files Ga_d_GW, In_d_GW, O_GW, Y_sv and Zn_GW. The undoped host's Fermi surface for that many carriers comes from fine k-meshes of its primitive cell, in the same method, at 0 K, and gives the rigid bands' values. The unfolded band's shift and slope at one pair of k-points then give the values with the dopant, and those with the same carriers in a uniform background in its place. Those points lie away from the array's Bragg planes, on HSE06's surface for the nearest of 0.5, 1, 2 or 3 carriers in the cell. An ordered array also slows an orbital just by mixing in the host's states that it folds nearby, as a random alloy wouldn't. So the slope is divided by that which the same mixture of up to 14 of the nearest would have in the rigid bands. The Fermi level and the edges keep the array's repulsion between those states, except among nearly level ones, whose mean is taken. The optical mass is ne²/ε₀ωp², with ωp unscreened, so a measured plasma edge lies lower by about √ε∞. It has no enhancement by phonons. None of these functionals has the carriers' dynamical screening, which narrows a real doped crystal's gap, and only the hybrid has part of their exchange. The absorption edge is the lowest vertical transition that the carriers don't block, whether or not it's allowed, with no excitons or band tails. The band that holds no carriers is taken to shift as its edge does. The array folds host states near the conduction edge onto each other, and the dopant's self-consistent potential mixes them. The scattering potential is the root-mean-square matrix element between those that first become nearly level, about 1.51 eV from the edge and 0.73 Å⁻¹ apart, times the cell's volume. Where a second band is nearly level at the same wavevector, the mean includes the element with it too, which may be zero by symmetry. In the Born approximation the rate of scattering between them goes as its square. It isn't a mobility, and says nothing of scattering between other states. It's left out where the dopant mixes them strongly with further levels.", "known_error": "The masses missed our check against measured plasma energies: for 10 pairs of host and dopant, HSE06's median error was 32%, and the meta-GGAs' 19 to 34%. In HSE06, Mo in In₂O₃ got no mass, and counts as a miss. P in Ge was within 1%, Sn in In₂O₃ about 10% too light, C in GaAs 45% too heavy, and Nb in SrTiO₃ 65% too light. Two labs' masses for Al in ZnO themselves differ by a factor of 1.8. The rise of the absorption edge, or of the Fermi level over the valence edge, missed our check: for 10 donors in oxides and GaN, HSE06's was always above the measured one, by a median of 0.24 eV, or 82%, and the meta-GGAs' by 0.23 to 0.29 eV. It had the right order in 39 of the 41 pairs of one lab's samples that differ by over 0.05 eV. The gap's narrowing by carriers missed our check: for Si in β-Ga₂O₃ and Zn in GaAs, HSE06 gave only about 12% of that inferred from measurements, and the meta-GGAs about 5%. In our tests on F in ZnO and Al in Si, a cutoff of 620 eV with finer grids moved the meta-GGAs' change of gap, Fermi level and mass by at most 1%. For Al in 54 atoms of Si, a finer k-mesh moved HSE06's by 3%, 1% and under 1%. The array's shape matters. For 147 dopants in two shapes of cell, scaled to one concentration, r²SCAN's change of gap differed by a median of 0.012 eV (28% of it), and for one in ten by over 0.04 eV, or more than its own size. Between two shapes of cell, for 120 donors and acceptors in r²SCAN, the dopant's effect on the Fermi level differed by a median of 0.006 eV (2% of its depth), and for one in ten by over 0.04 eV (9%). Its effect on the mass differed by under 4% of the mass for nine in ten.", "HSE06, a screened hybrid": {"k_mesh": "2×2×2, shifted off Γ", "spin": "It was run without spin.", "outcome": "Each dopant gives 1 free electron to the host's conduction band, or 1.4×10²¹ cm⁻³.", "undoped_gap_eV": 2.995, "gap_change_eV": 0.034, "conduction_edge": {"shift_eV": -0.133, "weight_kept_percent": 97, "on_the_dopant_percent": 1.2}, "valence_edge": {"shift_eV": -0.167, "weight_kept_percent": 74, "on_the_dopant_percent": 0.5}, "free_electrons": {"with_the_dopant": {"fermi_level_above_the_conduction_edge_eV": 1.348, "fermi_level_above_the_valence_edge_eV": 4.376, "absorption_edge's_rise_eV": 1.39, "optical_mass_in_electron_masses": 0.444, "unscreened_plasma_energy_eV": 2.06}, "undoped_in_a_uniform_background": {"gap_change_eV": -0.13, "fermi_level_above_the_conduction_edge_eV": 1.374, "absorption_edge's_rise_eV": 1.253, "optical_mass_in_electron_masses": 0.441, "unscreened_plasma_energy_eV": 2.06}, "undoped_with_rigid_bands": {"fermi_level_above_the_conduction_edge_eV": 1.329, "absorption_edge's_rise_eV": 1.338, "optical_mass_in_electron_masses": 0.453, "optical_mass_by_axis": {"across c": 0.424, "along c": 0.526}, "unscreened_plasma_energy_eV": 2.04, "states_at_the_fermi_level_per_eV_cm3": 2e+21}}, "band_at_the_fermi_surface": {"slope_over_the_undoped_band's": 1.02, "with_only_the_seven_nearest_put_down_to_the_array": 1.02, "with_the_array's_own_slowing": 1.02, "weight_kept_percent": 97, "on_the_dopant_percent": 1.1, "mostly_in_its_shell": "s", "on_the_replaced_atom_when_undoped_percent": 0.9}, "scattering_potential_for_electrons_eV_ang3": 5.0}, "r²SCAN, a meta-GGA": {"k_mesh": "5×5×5, through Γ", "spin": "It was run without spin.", "outcome": "Each dopant gives 1 free electron to the host's conduction band, or 1.4×10²¹ cm⁻³.", "undoped_gap_eV": 1.749, "gap_change_eV": 0.185, "conduction_edge": {"shift_eV": 0.007, "weight_kept_percent": 97, "on_the_dopant_percent": 1.2}, "valence_edge": {"shift_eV": -0.178, "weight_kept_percent": 79, "on_the_dopant_percent": 0.7}, "free_electrons": {"with_the_dopant": {"fermi_level_above_the_conduction_edge_eV": 1.312, "fermi_level_above_the_valence_edge_eV": 3.246, "absorption_edge's_rise_eV": 1.506, "optical_mass_in_electron_masses": 0.467, "unscreened_plasma_energy_eV": 2.01}, "undoped_in_a_uniform_background": {"gap_change_eV": -0.002, "fermi_level_above_the_conduction_edge_eV": 1.344, "absorption_edge's_rise_eV": 1.351, "optical_mass_in_electron_masses": 0.463, "unscreened_plasma_energy_eV": 2.01}, "undoped_with_rigid_bands": {"fermi_level_above_the_conduction_edge_eV": 1.338, "absorption_edge's_rise_eV": 1.346, "optical_mass_in_electron_masses": 0.464, "optical_mass_by_axis": {"across c": 0.444, "along c": 0.512}, "unscreened_plasma_energy_eV": 2.01, "states_at_the_fermi_level_per_eV_cm3": 2.1e+21}}, "band_at_the_fermi_surface": {"slope_over_the_undoped_band's": 1.0, "with_only_the_seven_nearest_put_down_to_the_array": 0.99, "with_the_array's_own_slowing": 0.99, "weight_kept_percent": 97, "on_the_dopant_percent": 1.0, "mostly_in_its_shell": "s", "on_the_replaced_atom_when_undoped_percent": 0.8}, "scattering_potential_for_electrons_eV_ang3": 9.0}, "TASK, a meta-GGA made for band gaps": {"k_mesh": "5×5×5, through Γ", "spin": "It was run without spin.", "outcome": "Each dopant gives 1 free electron to the host's conduction band, or 1.4×10²¹ cm⁻³.", "undoped_gap_eV": 2.672, "gap_change_eV": 0.161, "conduction_edge": {"shift_eV": -0.028, "weight_kept_percent": 97, "on_the_dopant_percent": 1.1}, "valence_edge": {"shift_eV": -0.189, "weight_kept_percent": 80, "on_the_dopant_percent": 0.6}, "free_electrons": {"with_the_dopant": {"fermi_level_above_the_conduction_edge_eV": 1.234, "fermi_level_above_the_valence_edge_eV": 4.066, "absorption_edge's_rise_eV": 1.406, "optical_mass_in_electron_masses": 0.474, "unscreened_plasma_energy_eV": 1.99}, "undoped_in_a_uniform_background": {"gap_change_eV": -0.034, "fermi_level_above_the_conduction_edge_eV": 1.262, "absorption_edge's_rise_eV": 1.239, "optical_mass_in_electron_masses": 0.47, "unscreened_plasma_energy_eV": 2.0}, "undoped_with_rigid_bands": {"fermi_level_above_the_conduction_edge_eV": 1.249, "absorption_edge's_rise_eV": 1.26, "optical_mass_in_electron_masses": 0.474, "optical_mass_by_axis": {"across c": 0.443, "along c": 0.549}, "unscreened_plasma_energy_eV": 1.99, "states_at_the_fermi_level_per_eV_cm3": 2.1e+21}}, "band_at_the_fermi_surface": {"slope_over_the_undoped_band's": 1.0, "with_only_the_seven_nearest_put_down_to_the_array": 1.0, "with_the_array's_own_slowing": 0.99, "weight_kept_percent": 97, "on_the_dopant_percent": 0.9, "mostly_in_its_shell": "s", "on_the_replaced_atom_when_undoped_percent": 0.8}, "scattering_potential_for_electrons_eV_ang3": 14.0}, "LAK, a meta-GGA made for gaps and bonding": {"k_mesh": "5×5×5, through Γ", "spin": "It was run without spin.", "outcome": "Each dopant gives 1 free electron to the host's conduction band, or 1.4×10²¹ cm⁻³.", "undoped_gap_eV": 1.981, "gap_change_eV": 0.202, "conduction_edge": {"shift_eV": 0.022, "weight_kept_percent": 97, "on_the_dopant_percent": 1.3}, "valence_edge": {"shift_eV": -0.181, "weight_kept_percent": 80, "on_the_dopant_percent": 0.6}, "free_electrons": {"with_the_dopant": {"fermi_level_above_the_conduction_edge_eV": 1.282, "fermi_level_above_the_valence_edge_eV": 3.466, "absorption_edge's_rise_eV": 1.493, "optical_mass_in_electron_masses": 0.467, "unscreened_plasma_energy_eV": 2.01}, "undoped_in_a_uniform_background": {"gap_change_eV": 0.017, "fermi_level_above_the_conduction_edge_eV": 1.312, "absorption_edge's_rise_eV": 1.337, "optical_mass_in_electron_masses": 0.463, "unscreened_plasma_energy_eV": 2.02}, "undoped_with_rigid_bands": {"fermi_level_above_the_conduction_edge_eV": 1.309, "absorption_edge's_rise_eV": 1.317, "optical_mass_in_electron_masses": 0.464, "optical_mass_by_axis": {"across c": 0.443, "along c": 0.511}, "unscreened_plasma_energy_eV": 2.01, "states_at_the_fermi_level_per_eV_cm3": 2.1e+21}}, "band_at_the_fermi_surface": {"slope_over_the_undoped_band's": 0.99, "with_only_the_seven_nearest_put_down_to_the_array": 0.99, "with_the_array's_own_slowing": 0.99, "weight_kept_percent": 97, "on_the_dopant_percent": 1.1, "mostly_in_its_shell": "s", "on_the_replaced_atom_when_undoped_percent": 0.9}, "scattering_potential_for_electrons_eV_ang3": 7.0}, "agreement": "The methods agree on the number of free carriers. At the undoped lattice the gap widens in HSE06, r²SCAN, TASK and LAK. Against the rigid bands', the optical mass changes by no more than 8% in HSE06, r²SCAN, TASK and LAK."}, "run_times": ["PBEsol relaxation of a doped cell in VASP, 6 runs (63 atoms): 246 to 413 s each on 8 vCPUs (AMD EPYC, Intel Xeon).", "r²SCAN relaxation of a doped cell in VASP, 2 runs (63 atoms): 2,662 to 4,019 s each on 32 vCPUs (AMD EPYC, Intel Xeon).", "r²SCAN bands of the doped cell in VASP (63 atoms): 2,182 s on 32 vCPUs (AMD EPYC).", "r²SCAN stress of the doped cell in VASP (63 atoms): 3,631 s on 32 vCPUs (Intel Xeon).", "r²SCAN stress of the undoped cell in VASP (63 atoms): 3,792 s on 32 vCPUs (AMD EPYC).", "r²SCAN bands of the undoped cell in VASP (63 atoms): 2,263 s on 32 vCPUs (AMD EPYC).", "r²SCAN bands of the undoped cell with carriers in a uniform background in VASP (63 atoms): 2,370 s on 32 vCPUs (AMD EPYC).", "TASK bands of the doped cell in VASP (63 atoms): 4,139 s on 32 vCPUs (AMD EPYC).", "TASK bands of the undoped cell in VASP (63 atoms): 4,301 s on 32 vCPUs (AMD EPYC).", "TASK bands of the undoped cell with carriers in a uniform background in VASP (63 atoms): 6,111 s on 32 vCPUs (AMD EPYC).", "LAK bands of the doped cell in VASP (63 atoms): 1,893 s on 32 vCPUs (AMD EPYC).", "LAK bands of the undoped cell in VASP (63 atoms): 1,437 s on 32 vCPUs (Intel Xeon).", "LAK bands of the undoped cell with carriers in a uniform background in VASP (63 atoms): 2,678 s on 32 vCPUs (AMD EPYC).", "HSE06 bands of the doped cell in VASP (63 atoms): 9,634 s on 32 vCPUs (AMD EPYC).", "HSE06 bands of the undoped cell in VASP (63 atoms): 5,249 s on 32 vCPUs (AMD EPYC).", "HSE06 bands of the undoped cell with carriers in a uniform background in VASP (63 atoms): 11,354 s on 32 vCPUs (Intel Xeon)."]}